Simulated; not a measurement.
{"formula": "Ca3SnTe4", "space_group": "Cmmm", "property": "band gap under pressure", "method": {"name": "r²SCAN+rVV10, from cells of slightly less and more volume with the shape and atoms relaxed, at 0 K", "program": "dft", "known_error": "In our tests of r²SCAN on nine mostly stiff crystals without moments, the gap's dE/d ln V was on average 1.0 eV from the measured one and its dE/dP 7 meV per GPa, though a soft crystal's error per GPa can be many times that."}, "notes": ["The slopes leave out spin–orbit coupling, which can change them.", "The remaining notes are on the crystal's structure and ground state.", "The gap in r²SCAN+rVV10 is typically 20 to 30% too narrow, by our tests."], "caution": "Some of these results are doubtful; see the notes after them.", "values": {"gap_slope_with_pressure_meV_per_GPa": -94.3, "gap_slope_with_log_volume_eV": 4.02, "least_direct_gap_slope_with_log_volume_eV": 0.02, "hydrostatic_bulk_modulus_GPa": 42.6}, "structure": {"cell": {"a": 9.014, "b": 12.731, "c": 4.491}, "sites": [["Ca", "2a", 0, 0, 0], ["Ca", "4f", 0.25, 0.25, 0.5], ["Sn", "2b", 0.5, 0, 0], ["Te", "4h", 0.2492, 0, 0.5], ["Te", "4i", 0, 0.2498, 0]], "relaxed_in": "r²SCAN+rVV10", "starting_structure": "a calculated one from the Alexandria database"}, "ground_state": {"method": "r²SCAN+rVV10", "program": "dft", "energy_above_hull_meV_per_atom": 29, "band_gap_eV": 1.89, "band_gap_with_spin_orbit_eV": 1.83, "magnetic_order": "none"}, "notes_on_the_results": {"notes": ["With 2% less and more volume (steps of 0.02 in ln V), and the shape and atoms relaxed, the pressure changes by +0.89 and −0.82 GPa, which is a bulk modulus of 42.6 GPa. Each 1% of volume changes a by 0.32%, b by 0.34% and c by 0.34%.", "The r²SCAN+rVV10 gap changes by −82 meV when squeezed and by +79 meV when stretched, so dE/d ln V is 4.02 eV and dE/dP is −94.3 meV per GPa.", "The least direct gap changes by −1 meV when squeezed and by 0 meV when stretched, so its dE/d ln V is 0.02 eV and its dE/dP is −0.4 meV per GPa.", "A slope of under 1 eV in the volume is within the method's error, so even its sign is unsure."]}, "run_times": {"this_property": ["r²SCAN+rVV10 relaxation in a fixed cell, 6 runs (8 atoms, 144 k-points): from 11 s to 19 s (both of those: 3 steps) on 16 vCPUs (Intel Xeon), summing to 80 s.", "r²SCAN+rVV10 single point with band energies, 3 runs (8 atoms, bands at 33 k-points): from 12 s (45 k-points) to 21 s (32 k-points) on 4 vCPUs (Intel Xeon), summing to 45 s.", "Together these used 24 vCPU-minutes."]}}